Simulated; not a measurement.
{"title": "Selective deposition: a molecule's loss from a full layer of PhSH [benzenethiol] on amorphous Al₂O₃ with 7.2 OH per nm², by heat", "notation": "A star marks what is bound to the surface. Where an atom or a bond is called the face's, it may be the layer's.", "scope": "Only a few sorts of loss were searched, and “the by-product” is whatever leaves the layer. The molecule's going back as it came isn't among them. A step that takes a proton of the face's was tried only for a molecule with one nearby. No other isomer of what leaves was searched.", "series": [{"series": "Selective deposition: a molecule's loss from a layer of PhSH [benzenethiol] on each surface, by heat", "what_changes": "the surface"}, {"series": "Selective deposition: a molecule's loss from a layer of each inhibitor on amorphous Al₂O₃ with 7.2 OH per nm², by heat", "what_changes": "the inhibitor"}], "method": {"slab": "The slab was cut from a glass that the learned potential PET-MAD-S 1.6 quenched from the melt, and that r²SCAN+rVV10 relaxed to zero stress. Its lower part is held, and carries three split water molecules. That potential placed the water, and annealed the slab, and r²SCAN+rVV10 then chose among several forms. It carries a layer of C₆H₅S from PhSH, held by S–Al bonds, in place of some of the face's OH (PhSH + OH* → C₆H₅S* + H₂O), with 3 in the cell, or 2.7 per nm². Learned potentials proposed that packing, and it's full by our own criterion. For each sort of loss up to three molecules were tried, from the half that the potential finds better held (or the nearest pairs, for a disulfide), and the easiest is given. A weaker one may go sooner, and the last ones later. For this record DFT relaxed all but the 52 held atoms of the slab's 141 (Al₃₆C₁₈H₂₆S₃O₅₈), in a periodic cell of 10.36 by 10.70 Å at 90° (1.11 nm²) that is 32.5 Å high.", "dft": "Plane-wave PAW DFT, with a cutoff of 540 eV (around which the plane waves fade out), the Γ point alone, Gaussian smearing of 0.01 eV and a dipole correction. Each gas is one molecule in a box, at the same cutoff. Structures were converged on r²SCAN+rVV10's own forces, to 0.03 eV/Å unless a doubt says otherwise, by our optimiser, in which a learned potential only chooses the next point. Each energy is then a single point with a search for lower electronic states, magnetic ones included. The values in HSE06-D3(BJ), optB88-vdW, rev-vdW-DF2 and ωB97M-V are such single points on r²SCAN+rVV10's structures, and not those methods' own minima or saddles.", "search_for_reactions": "The sorts of reaction were chosen by rule, from the molecule's groups and the face's sites. Each was searched with the potential PET-MAD (PET-MAD-S 1.6, learned from r²SCAN without spin), with D3(BJ) added, from many conformers at a few sites of each kind, by climbing from half-made bonds and by driving them. DFT followed the likeliest paths of the likeliest sorts, going by their tops and by how firmly their products are held. A product is its own path's, and a lower one may lie at another site. A saddle has a negative curvature in DFT, and was followed down on both sides. No barrier was searched for between the layer and a path's own start. A lower path, or another reaction altogether, may exist.", "warnings": "The optimiser's points go through the program's interface for dynamics, which can warn of a trajectory's energy whenever the search jumps to an unrelated structure. A real change of electronic state at a given structure shows against its single point, and is then listed as a doubt.", "states": "All of these are r²SCAN+rVV10's, unless a key names another method. An atom's number is its place in the cell, and a bonded neighbour is any atom within about 1.3 times the sum of the covalent radii, which at a saddle can be a mere contact. Energies count from the surface before the step, with any arriving gas far away. An imaginary wavenumber is from DFT's curvature along a direction that the optimiser's model gave, so its size is a lower limit. A slab's gap and edges are those of the whole thin slab at its k-points, surface states and underside included, so they aren't the material's own. Where a molecule has no bound empty level, its LUMO is a state of its box. The dipole is the whole cell's, and is positive where its positive end is on top. Lists of vibrations hold the other atoms still, and so can give a smaller imaginary one. Positions are those of the molecule and the atoms that hold it, with the vacuum along +z."}, "known_errors": ["This method's transition states missed our check against measurements: r²SCAN+rVV10 put 18 of 19, mostly of small molecules on silicon and metals, lower against the gas than experiments do, and was off by 0.38 eV on average (76% of their mean size, or 3.7 decades in a rate at 250 °C), and rev-vdW-DF2 by 0.30 eV (59%). A second check judged r²SCAN+rVV10's mean errors by pass marks that we fixed beforehand. Its measurements are mostly of small molecules, and its desorptions mostly of weakly bound ones, near 200 K. The 55 free-energy barriers to desorption from metals were 22% off, mostly too high, which passes, but is no better than guessing one value for all (rev-vdW-DF2 was 30% off, mostly too low, and misses). Without Au and Ag r²SCAN+rVV10's error is 32%, which would miss. The 31 on bare oxides and graphite were 18% off, which passes (rev-vdW-DF2 was 29% off, and misses). The 20 prefactors of desorption were 1.5 decades off, mostly too high, which only just passes, but is no better than guessing one value for all. The 16 free-energy barriers to a first reaction on metals were 26% off, mostly too low, which misses (rev-vdW-DF2 was 26% off, mostly too low, and misses). The 14 free-energy barriers to a layer's decomposition on metals were 51% off, mostly too high, which misses, and is no better than guessing one value for all (rev-vdW-DF2 was 50% off, and misses). The worst was four times too high, in a perfect layer that left its fragments no free site, and 3 more layers gave no value. The 10 chances that a precursor reacts at a collision were 4.2 decades off, too high in 8, which misses, and is no better than guessing one value for all (rev-vdW-DF2 was 4.0 decades off, too high in 8, and misses). About half of those references are our estimates from the dose that saturates a face, whereas the calculation is for its best site. The 12 chances that H₂ or CH₄ reacts at a collision with a metal were 1.6 decades off, too high in 12, which passes (rev-vdW-DF2 was 1.0 decades off, too high in 10, and passes). The 43 full layers' densities were 27% off, which misses. On metals the outcome was right for 42 of 43 molecules that react on heating, and 18 of 27 that leave whole, which misses. Another 5 of its slowest cases hadn't ended. No rate was checked for a precursor of Mo, Ru or Hf, on a native oxide, or for any precursor on a layer.", "Outside the rates, energies are electronic ones, extrapolated to no smearing, with no zero-point, thermal or entropy terms and no spin–orbit coupling. They hold for this slab and coverage, and the slab's size wasn't varied for this case.", "The layer is one small, perfect patch, and its neighbours' rearranging adds noise to every energy. A molecule beside a gap, a step or an earlier loss may go much sooner. One that has made further bonds to the face or to its neighbours, which this layer leaves out, may go much later.", "These are calculated steps on ideal slabs, and no forecast of whether or where a film grows, even where the methods agree. A rule that we built on such steps called 22 of 50 published cases of selective deposition rightly (44%), where always saying “no selectivity” gets 25.", "The Al₂O₃ slab isn't in its lowest form. The values here count from the slab as it was prepared, unless they say otherwise."], "doubts": ["This is one patch of 1.1 nm² of one glass, whose sites differ from each other and from other patches'.", "Some of these results are doubtful; see the notes after them."], "reactions": [{"sort": "leaving with a proton of the face's", "equation": "C₆H₅S* + H* → PhSH", "reacting_bonds": {"where_the_path's_search_began": "with the proton of an OH bonded to two Al, for the second molecule that was tried", "bonds_to_form": ["H105–S106"], "bonds_to_break": ["O104–H105"], "bonds_free_to_break_or_stay": ["S106–Al73"]}, "outcome": "One saddle was found on the path.", "doubts": ["Some of these results are doubtful; see the notes after them."], "reference": "Its energies count from another form of the surface, 0.06 eV below the prepared one in r²SCAN+rVV10.", "values": [{"quantity": "energy of the highest saddle, from the surface before it", "eV": {"r²SCAN+rVV10": 0.3, "HSE06-D3(BJ)": 0.39, "optB88-vdW": 0.25, "rev-vdW-DF2": 0.26, "ωB97M-V": 0.44}, "agreement": "The slab's 5 methods with dispersion agree on the sign, and span 0.19 eV, or 63% of r²SCAN+rVV10's value."}, {"quantity": "reaction energy with all the products on the surface, from the surface before it", "eV": {"r²SCAN+rVV10": -0.14, "HSE06-D3(BJ)": -0.03, "optB88-vdW": -0.24, "rev-vdW-DF2": -0.17, "ωB97M-V": -0.15}, "agreement": "The slab's 5 methods with dispersion agree on the sign, and span 0.21 eV, or 150% of r²SCAN+rVV10's value."}, {"quantity": "reaction energy with the by-product in the gas, from the surface before it", "eV": {"r²SCAN+rVV10": 0.65, "HSE06-D3(BJ)": 0.85, "optB88-vdW": 0.67, "rev-vdW-DF2": 0.52, "ωB97M-V": 0.69}, "agreement": "The slab's 5 methods with dispersion agree on the sign, and span 0.33 eV, or 51% of r²SCAN+rVV10's value."}, {"quantity": "desorption energy of the by-product, which includes the surface's relaxation afterwards, with no barrier searched for", "eV": {"r²SCAN+rVV10": 0.78, "HSE06-D3(BJ)": 0.88, "optB88-vdW": 0.91, "rev-vdW-DF2": 0.69, "ωB97M-V": 0.84}, "agreement": "The slab's 5 methods with dispersion agree on the sign, and span 0.22 eV, or 28% of r²SCAN+rVV10's value."}], "notes": ["The search met a form of the surface 0.06 eV below the one that it began from, and energies count from the lower. A state that doesn't share that form may be too high by about as much."], "states": [{"state": "the path's start", "is": "a minimum", "energy_eV": 0.0, "lengths_Å": {"H105–S106": 2.28, "O104–H105": 0.98, "S106–Al73": 2.43}}, {"state": "the saddle", "is": "a saddle", "energy_eV": 0.3, "lengths_Å": {"H105–S106": 1.61, "O104–H105": 1.28, "S106–Al73": 2.73}, "angles_deg": {"O104–H105–S106": 149, "Al73–S106–H105": 51}, "imaginary_wavenumber_per_cm": 891, "bonded_neighbours_Å": {"Al73": "O104 1.80, O57 1.83, O76 1.83, O82 1.85, S106 2.73", "O104": "Al83 1.79, Al73 1.80", "H105": "S106 1.61", "S106": "H105 1.61, C107 1.78, Al73 2.73"}, "bader_charges_e": {"Al73": 2.57, "O104": -1.58, "H105": 0.42, "S106": -0.45}, "gap_eV": {"r²SCAN+rVV10": 2.77, "HSE06-D3(BJ)": 3.39}, "dipole_e_Å": -0.41, "other_bonds_since_the_reactants": "O74–Al83 parted"}, {"state": "the path's end", "is": "a minimum", "energy_eV": -0.14, "lengths_Å": {"H105–S106": 1.34, "O104–H105": 2.94, "S106–Al73": 3.2}, "bonded_neighbours_Å": {"Al73": "O104 1.72, O57 1.81, O76 1.85, O82 1.86", "O104": "Al73 1.72, Al83 1.74", "H105": "S106 1.34", "S106": "H105 1.34, C107 1.77"}, "bader_charges_e": {"Al73": 2.58, "O104": -1.7, "H105": 0.01, "S106": 0.03}, "gap_eV": {"r²SCAN+rVV10": 3.0, "HSE06-D3(BJ)": 3.63}, "dipole_e_Å": -0.17, "other_bonds_since_the_reactants": "O74–Al83 parted"}, {"state": "the surface after the step", "is": "a minimum", "bonded_neighbours_Å": {"Al73": "O104 1.71, O57 1.79, O76 1.84, O82 1.85", "O104": "Al73 1.71, Al83 1.74"}, "bader_charges_e": {"Al73": 2.58, "O104": -1.69}, "gap_eV": {"r²SCAN+rVV10": 2.96, "HSE06-D3(BJ)": 3.65}, "band_edges_from_the_vacuum_eV": {"r²SCAN+rVV10": {"highest_filled": -5.55, "lowest_empty": -2.59}, "HSE06-D3(BJ)": {"highest_filled": -6.01, "lowest_empty": -2.35}}, "dipole_e_Å": -0.49, "other_bonds_since_the_reactants": "O69–H103 formed, and O74–Al83 and O79–H103 parted"}, {"state": "the leaving gas", "is": "a molecule of C₆H₆S", "lengths_Å": {"H105–S106": 1.34}, "bonded_neighbours_Å": {"H105": "S106 1.34", "S106": "H105 1.34, C107 1.76"}, "bader_charges_e": {"H105": -0.04, "S106": 0.1}, "homo_lumo_gap_eV": {"r²SCAN+rVV10": 4.36, "HSE06-D3(BJ)": 5.11}}], "vibrations_at_its_top": {"method": "r²SCAN+rVV10, harmonic, with imaginary wavenumbers written as negative", "moving_atoms": "C6H6OS", "zero_point_energy_less_the_reactants_eV": -0.15, "wavenumbers_per_cm": [3204, 3171, 3159, 3151, 3137, 1606, 1598, 1498, 1458, 1351, 1339, 1324, 1197, 1171, 1105, 1096, 1077, 1041, 1019, 1006, 993, 930, 861, 766, 724, 713, 697, 627, 497, 487, 419, 410, 306, 267, 236, 166, 117, 95, 87, 64, 62, -849]}, "positions_Å": {"the saddle": "O57 2.74 8.54 13.00; Al73 2.83 8.28 14.81; O76 3.50 6.58 14.83; O82 1.06 8.04 15.28; Al83 5.01 10.78 14.33; O104 3.82 9.74 15.17; H105 3.90 9.27 16.35; S106 3.30 8.31 17.50; C107 4.39 6.91 17.70; C108 3.83 5.63 17.75; C109 4.64 4.52 18.00; C110 6.01 4.68 18.21; C111 6.56 5.95 18.15; C112 5.76 7.06 17.90; H113 2.77 5.49 17.61; H114 4.18 3.54 18.04; H115 6.63 3.82 18.45; H116 7.62 6.09 18.35; H117 6.21 8.05 17.88", "the surface after the step": "O57 2.76 8.55 12.90; Al73 2.84 8.36 14.67; O76 3.52 6.66 14.87; O82 1.11 8.11 15.30; Al83 4.92 10.75 14.40; O104 3.67 9.78 15.12"}, "notes_on_the_results": {"doubts": ["By the surface after the step, O69–H103 formed, and O79–H103 parted too. The energies include that."]}}], "rates": {"about": "Rates are by transition-state theory, from each named method's energies on r²SCAN+rVV10's structures, with a value for each temperature. The spread is the range of the methods' logarithms. rev-vdW-DF2 and optB88-vdW are close kin, so their agreement shows little. Gases are ideal, with their translation, rigid rotation, symmetry number and spin. Calculated vibrations are r²SCAN+rVV10's harmonic ones, of the whole molecule and of the surface's light atoms that it engages. A small imaginary one counts as real, and any under 50 cm⁻¹ is raised to that. Every site is taken to cover 0.2 nm², to match the calculated one, to ignore its neighbours and to trap each molecule that strikes it while it's empty. Desorption follows from that by detailed balance. “At once” marks a constant over kT/h, about 10¹³ s⁻¹, where this theory fails and no spread is given. A reaction's rate is how fast an unreacted site is converted for good, if that were its only reaction. A layer's group that leaves as a molecule counts as lost only once it's in the gas. Tunnelling, other conformers and a weakly bound molecule's free gliding are left out, so the spread isn't the whole error. These are single steps on an ideal face, and not rates of growth.", "celsius": [150, 250, 350, 450], "reactions": [{"equation": "C₆H₅S* + H* → PhSH", "vibrations": "calculated", "over_its_transition_state": {"log10_prefactor_per_second_at_250_C": 13.1, "arrhenius_activation_energy_eV_at_250_C": {"r²SCAN+rVV10": 0.17, "rev-vdW-DF2": 0.13, "optB88-vdW": 0.13, "HSE06-D3(BJ)": 0.26, "ωB97M-V": 0.32}, "log10_rate_constant_per_second": {"r²SCAN+rVV10": [11.1, 11.5, 11.7, 11.9], "rev-vdW-DF2": [11.5, 11.8, 12.0, 12.2], "optB88-vdW": [11.6, 11.9, 12.1, 12.2], "HSE06-D3(BJ)": [10.0, 10.6, 11.0, 11.3], "ωB97M-V": [9.4, 10.1, 10.6, 10.9], "spread": [2.2, 1.8, 1.5, 1.3]}}, "log10_reverse_rate_constant_per_second": {"r²SCAN+rVV10": [7.8, 8.6, 9.2, 9.6], "rev-vdW-DF2": [7.9, 8.7, 9.2, 9.6], "optB88-vdW": [7.1, 8.0, 8.7, 9.2], "HSE06-D3(BJ)": [8.0, 8.8, 9.3, 9.7], "ωB97M-V": [5.9, 7.1, 7.9, 8.5], "spread": [2.1, 1.7, 1.4, 1.2]}, "desorption_of_its_by_product": {"log10_prefactor_per_second_at_250_C": 17.4, "arrhenius_activation_energy_eV_at_250_C": {"r²SCAN+rVV10": 0.71, "rev-vdW-DF2": 0.61, "optB88-vdW": 0.83, "HSE06-D3(BJ)": 0.8, "ωB97M-V": 0.76}, "log10_rate_constant_per_second": {"r²SCAN+rVV10": [9.0, 10.7, 11.7, 12.5], "rev-vdW-DF2": [10.1, 11.5, 12.5, 13.1], "optB88-vdW": [7.5, 9.4, 10.7, 11.6], "HSE06-D3(BJ)": [7.9, 9.7, 10.9, 11.8], "ωB97M-V": [8.4, 10.1, 11.3, 12.1], "spread": [2.6, 2.1, 1.8, 1.5]}}, "log10_rate_per_site_per_second": {"r²SCAN+rVV10": [9.0, 10.6, 11.4, 11.8], "rev-vdW-DF2": [10.1, 11.4, 11.9, 12.1], "optB88-vdW": [7.5, 9.4, 10.7, 11.5], "HSE06-D3(BJ)": [7.9, 9.7, 10.7, 11.2], "ωB97M-V": [8.3, 9.8, 10.5, 10.9], "spread": [2.6, 2.0, 1.4, 1.2]}}]}, "notes_on_the_results": {"doubts": ["The layer is crowded, in that its weakest molecule gains 0.5 eV less than a lone one in r²SCAN+rVV10. Any one molecule's loss can relieve that, so a fast loss may only thin the layer."]}, "run_times": ["r²SCAN+rVV10 relaxation, with the learned potential PET-MAD choosing the steps, 3 runs (128 to 141 atoms): 44 to 185 s each on 16 vCPUs (AMD EPYC).", "r²SCAN+rVV10 single point, with a search for lower electronic states, 7 runs (128 to 141 atoms): 68 to 175 s each on 16 vCPUs (AMD EPYC, Intel Xeon).", "search for the step's paths with the learned potential PET-MAD and D3(BJ) (141 atoms): 2,701 s on 32 vCPUs (AMD EPYC).", "r²SCAN+rVV10 search for saddles and their ends in the DFT code, with the learned potential PET-MAD choosing the steps (141 atoms): 565 s on 16 vCPUs (AMD EPYC).", "r²SCAN+rVV10 relaxation of a molecule in the DFT code, with the learned potential PET-MAD choosing the steps (13 atoms): 20 s on 8 vCPUs (AMD EPYC).", "r²SCAN+rVV10 single point of a molecule in the DFT code, with a search for lower electronic states (13 atoms): 36 s on 8 vCPUs (AMD EPYC).", "rev-vdW-DF2 single point of a molecule in the DFT code, with a search for lower electronic states (13 atoms): 89 s on 8 vCPUs (Intel Xeon).", "optB88-vdW single point of a molecule in the DFT code, with a search for lower electronic states (13 atoms): 84 s on 8 vCPUs (Intel Xeon).", "HSE06-D3(BJ) single point of a molecule in the DFT code, with a search for lower electronic states (13 atoms): 115 s on 8 vCPUs (Intel Xeon).", "ωB97M-V single point of a molecule in the DFT code, with a search for lower electronic states (13 atoms): 347 s on 8 vCPUs (Intel Xeon).", "rev-vdW-DF2 single point, with a search for lower electronic states (141 atoms): 58 s on 16 vCPUs (Intel Xeon).", "optB88-vdW single point, with a search for lower electronic states (141 atoms): 34 s on 16 vCPUs (AMD EPYC).", "HSE06-D3(BJ) single point, with a search for lower electronic states (141 atoms): 18 s on one H100.", "ωB97M-V single point, with a search for lower electronic states (141 atoms): 33 s on one H100.", "rev-vdW-DF2 single points on 3 structures in the DFT code, with a search for lower electronic states (141 atoms): 185 s on 16 vCPUs (Intel Xeon).", "optB88-vdW single points on 3 structures in the DFT code, with a search for lower electronic states (141 atoms): 147 s on 16 vCPUs (AMD EPYC).", "HSE06-D3(BJ) single points on 3 structures in the DFT code, with a search for lower electronic states (141 atoms): 53 s on one H100.", "ωB97M-V single points on 3 structures in the DFT code, with a search for lower electronic states (141 atoms): 85 s on one H100.", "r²SCAN+rVV10 force constants by finite differences in the DFT code, 6 runs (128 to 141 atoms): 221 to 1,105 s each on 16 vCPUs (AMD EPYC, Intel Xeon).", "r²SCAN+rVV10 force constants by finite differences in the DFT code (13 atoms): 1,394 s on 8 vCPUs (Intel Xeon)."]}